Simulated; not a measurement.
{"molecule": "SbH2(SiH3)", "what": "The cross section and rate for the ionisation of dihydrido(silyl)antimony by electrons, with its polarisability, in the gas", "formula": "H5SbSi", "ligands": {"SiH3": "silyl"}, "about": "Each species is calculated as one molecule in vacuum, in its lowest form found. Molecules are chosen to fill series, and some have never been made.", "series": ["The ions of MH2(SiH3), in the gas", "The ions of SbH2X, in the gas", "The ions of SbH₃₋ₙ(SiH3)ₙ, in the gas"], "method": {"structure": "The lowest form found of the neutral, a singlet, from starts that the learned potential OrbMol-v2 proposed. It was relaxed in ωB97X-D3(BJ), in PySCF.", "cross_section": "The binary-encounter-Bethe (BEB) model of Kim and Rudd (Phys. Rev. A 50, 3954), a formula with no fitted constant, on the binding and kinetic energies of Hartree–Fock orbitals from PySCF 2.15.1. Those are in def2-TZVP. The level with the largest share (93%) of the orbital that ωB97X-D3(BJ)'s ion lacks is moved to ωB97M-V's vertical ionisation energy, as is any that lies above that, and the others keep Hartree–Fock's energies, which are often too deep. The rates depend strongly on those levels, so they're rougher than the peak. It's the total over all the ions that a collision gives, but leaves out excitation followed by autoionisation. Orbitals of like energies are listed together. Atoms beyond Ne have that basis uncontracted, and SBKJC core potentials, after Huo and Kim (Chem. Phys. Lett. 319, 576). Ionisation from those cores is left out.", "on_G₀W₀'s_levels": "The same sum, on ωB97X-D3(BJ)'s orbitals in that basis, with their binding energies from PySCF's G₀W₀ (density-fitted, by analytic continuation), and with no level moved. Each estimates a band of the photoelectron spectrum, without spin–orbit coupling, though beyond about 20 eV a real band often breaks up into satellites. Levels that DFT puts deeper than 40 eV only keep DFT's energies, and are marked so. A level's make-up is Löwdin's, in the free atoms' orbitals.", "dipole_and_polarisability": "ωB97M-V without its VV10 term, in PySCF, with all electrons in x2c-TZVPPall and diffuse functions. The polarisability is the electronic part alone, from the dipole in small static fields."}, "checks_against_measurements": ["On 13 measured peak cross sections of main-group molecules (etchants, CO2 and halides of Si, Ga, Ge and Sn), BEB on Hartree–Fock's levels is off by a mean of 1.54 Å² (20.6%), and it misses the limits that were set beforehand (20% in values, 50% in their differences, and 85% of those with the right sign). Its mean signed error is -9.8%, and its largest is 3.71 Å². Its differences between related molecules are 38% off, and 10 of the 11 that are clearly not zero have the right sign. On those 13, BEB on G₀W₀'s levels is off by 22.7%, and misses the limits too. On 7 more (alcohols, oxides of nitrogen and C2H2), which are too few to judge, the two are off by 12.5% and 20.6%, or 16.1% and 19.5% with a rough value for SiMe4.", "The rates, and the cross sections away from the peak, aren't checked.", "On 240 measured photoelectron bands up to 20 eV, of 50 small closed-shell molecules with no metal (matched in order), G₀W₀ is off by a mean of 0.24 eV (1.6%) and at most 1.0 eV, which passes the limit of 3% that was set beforehand. On 58 measured first bands of closed shells, many with heavy atoms, G₀W₀ is off by a mean of 0.15 eV (1.3%) and at most 0.5 eV, which passes the limit of 3% that was set beforehand. Radicals' aren't checked.", "On 16 measured polarisabilities (of hydrides, halides, three metallocenes and OsO4), ωB97M-V is off by a mean of 0.31 Å³ (3.6%), which passes the limit of 6% that was set beforehand, as do its trends. It had no case like this one, so this counts as unchecked."], "vertical_ionisation_energy_eV": {"ωB97M-V": 9.24, "PBE0-D3(BJ)": 9.22, "r²SCAN-D4": 9.21, "B2GP-PLYP-D3(BJ)": 9.2, "CCSD(T)": 9.24}, "Hartree–Fock_orbitals_[binding_eV,kinetic_eV,electrons]": [[9.3, 10.8, 2, "moved to the ionisation energy"], [11.1, 12.6, 2], [12.5, 13.8, 2], [13.5, 13.7, 4], [18.6, 9.7, 2], [21.1, 7.0, 2]], "BEB_cross_section_Å²": {"10 eV": 0.206, "12 eV": 0.883, "15 eV": 2.56, "20 eV": 5.2, "30 eV": 8.41, "50 eV": 10.1, "70 eV": 9.92, "100 eV": 9.04, "200 eV": 6.51, "500 eV": 3.54, "1000 eV": 2.08}, "its_peak": {"eV": 55, "Å²": 10.1}, "BEB_rate_coefficient_for_Maxwellian_electrons_m³_per_s": {"kT = 2 eV": {"value": 4.6e-16, "with_the_methods'_highest_and_lowest_ionisation_energies": [4.6e-16, 4.7e-16]}, "kT = 3 eV": {"value": 3.3e-15, "with_the_methods'_highest_and_lowest_ionisation_energies": [3.3e-15, 3.4e-15]}, "kT = 5 eV": {"value": 1.9e-14, "with_the_methods'_highest_and_lowest_ionisation_energies": [1.9e-14, 1.9e-14]}, "kT = 10 eV": {"value": 8.7e-14, "with_the_methods'_highest_and_lowest_ionisation_energies": [8.7e-14, 8.7e-14]}}, "on_G₀W₀'s_levels": {"G₀W₀_levels_[binding_eV,kinetic_eV,electrons,make-up]": [[9.3, 11.1, 2, "65% Sb 5p"], [10.9, 12.9, 2, "40% Sb 5p, 32% H 1s"], [12.1, 14.3, 2, "63% H 1s, 25% Sb 5p"], [12.9, 13.4, 4, "53% H 1s, 34% Si 3p"], [17.2, 9.7, 2, "43% H 1s, 30% Si 3s"], [18.9, 7.0, 2, "45% Sb 5s, 27% H 1s"]], "BEB_cross_section_Å²": {"10 eV": 0.169, "12 eV": 0.875, "15 eV": 2.8, "20 eV": 5.68, "30 eV": 9.09, "50 eV": 10.8, "70 eV": 10.5, "100 eV": 9.55, "200 eV": 6.85, "500 eV": 3.71, "1000 eV": 2.18}, "its_peak": {"eV": 54, "Å²": 10.8}, "BEB_rate_coefficient_for_Maxwellian_electrons_m³_per_s": {"kT = 2 eV": 4.8e-16, "kT = 3 eV": 3.6e-15, "kT = 5 eV": 2.1e-14, "kT = 10 eV": 9.4e-14}, "agreement": "Its first level, at 9.35 eV, is 1% above ωB97M-V's vertical ionisation energy without its spin–orbit shift. Its peak is 7% above that on Hartree–Fock's levels, and its rate at kT = 3 eV is 7% above theirs."}, "in_ωB97M-V": {"dipole_moment_D": 0.14, "mean_polarisability_Å³": 11.5}, "atoms_in_ωB97X-D3(BJ)_Å": "Sb 0.000 0.000 0.000; H -0.245 -1.650 0.328; H -1.595 0.196 -0.554; Si -0.659 0.645 2.366; H -0.876 2.112 2.417; H 0.456 0.299 3.283; H -1.891 -0.042 2.821", "run_times": ["ωB97X-D3(BJ) relaxations of a neutral species, with its vibrations, and its single points in four functionals and with spin–orbit coupling, and its ions at that structure, its Hartree–Fock orbitals and its dipole in small fields, in PySCF (7 atoms): 191 s on 4 vCPUs (AMD EPYC).", "ωB97X-D3(BJ) single points of a neutral and its cation, with the neutral's Hartree–Fock orbitals and G0W0 levels, in PySCF (7 atoms): 30 s on 4 vCPUs (AMD EPYC)."]}